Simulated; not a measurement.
{"formula": "BaPd3Sn2", "space_group": "P6mm", "property": "plasma frequency and Fermi velocity", "method": {"name": "r²SCAN", "program": "The DFT code and BoltzTraP2 26.3.1", "known_error": "In our tests on 28 metals, its plasma frequencies missed the measured ones by 13% in the median and were mostly too high, most of all in the magnets Fe and FeSn, at 1.7 and 2.6 times the measured."}, "notes": ["BoltzTraP2 interpolated the bands from 144 irreducible k-points. The sums over the Fermi surface are at 300 K, without spin–orbit coupling. The plasma frequency is Drude's, unscreened. All electrons are taken to have one mean free path λ, which isn't calculated. Correlations that make electrons heavier are left out."], "structure": {"cell": {"a": 6.104, "c": 4.199}, "sites": [["Ba", "1a", 0, 0, 0], ["Pd", "3c", 0.5, 0, 0.3061], ["Sn", "2b", "1/3", "2/3", 0.7945]], "relaxed_in": "r²SCAN", "starting_structure": "a calculated one, made by putting other elements into a structure from the Materials Project or the Crystallography Open Database and relaxing it with the learned potential PET-OMat"}, "values": {"plasma_frequency_eV": 3.76, "rms_fermi_velocity_1e5_m_per_s": 5.62, "resistivity_times_mean_free_path_1e-16_ohm_m2": 22.8, "lowest_plasma_frequency_eV": 3.03, "highest_plasma_frequency_eV": 4.91, "resistivity_times_mean_free_path_along_best_axis_1e-16_ohm_m2": 15.9, "resistivity_times_mean_free_path_along_worst_axis_1e-16_ohm_m2": 29.0}, "ground_state": {"method": "r²SCAN", "program": "dft", "energy_above_hull_meV_per_atom": 42, "magnetic_order": "none"}, "notes_on_the_results": {"notes": ["The plasma frequency is 3.03 eV in the ab plane and 4.91 along c, with a root mean square of 3.76. On their own k-mesh, these sums have 0.39 states per eV and atom at the Fermi level.", "The resistivity times λ is 29.0 × 10⁻¹⁶ Ω m² in the ab plane and 15.9 along c, with a harmonic mean of 22.8."]}, "run_times": {"this_property": ["r²SCAN single point with band energies, 2 runs (6 atoms, 490 k-points): 18 s (bands at 60 k-points) and 21 s (bands at 144 k-points) on 4 vCPUs (AMD EPYC).", "r²SCAN single point with band energies (6 atoms, 490 k-points, bands at 320 k-points): 17 s on 16 vCPUs (AMD EPYC).", "BoltzTraP2, band interpolation and Boltzmann transport, 2 runs (6 atoms, 5 bands): 7 s (60 irreducible k-points) and 8 s (144 irreducible k-points) on 4 vCPUs (Intel Xeon).", "Together these used 8.1 vCPU-minutes."]}}